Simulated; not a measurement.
{"formula": "ZnIn4P4S", "space_group": "R3m", "property": "electronic permittivity and Born charges", "method": {"name": "HSE06 perturbation theory, with the ions held, on the structure from r²SCAN+rVV10", "program": "dft", "known_error": "In our tests of HSE06 on 19 crystals without moments, the electronic permittivity was typically 2% from the measured one, and at worst 35% too low."}, "notes": ["Those differ slightly, which adds to the error of any difference between the runs, and can by itself fail a check.", "The structure's stability wasn't tested in HSE06."], "caution": "Some of these results are doubtful; see the notes after them.", "structure": {"cell": {"a": 4.113, "c": 50.026}, "sites": [["Zn", "3a", 0, 0, 0], ["In", "3a", 0, 0, 0.2001], ["In", "3a", 0, 0, 0.3966], ["In", "3a", 0, 0, 0.6015], ["In", "3a", 0, 0, 0.7983], ["P", "3a", 0, 0, 0.0461], ["P", "3a", 0, 0, 0.2513], ["P", "3a", 0, 0, 0.4478], ["P", "3a", 0, 0, 0.8495], ["S", "3a", 0, 0, 0.6516]], "relaxed_in": "r²SCAN+rVV10", "starting_structure": "a calculated one, made by putting other elements into a structure from the Materials Project or the Crystallography Open Database and relaxing it with the learned potential PET-OMat"}, "values": {"electronic_permittivity": null, "refractive_index": null, "principal_refractive_indices": null, "birefringence": null, "reflectance_below_the_gap": null, "electronic_polarisability_Å3_per_formula_unit": null, "electronic_permittivity_tensor": null, "born_charges_e": null}, "ground_state": {"method": "r²SCAN+rVV10", "program": "dft", "energy_above_hull_meV_per_atom": 38, "magnetic_order": "none"}, "notes_on_the_results": {"notes": ["The numbers that follow are only as calculated, and are too unsure to count as results. The response to a field didn't converge with the k-points of our usual mesh, and a run on a finer one gave no result.", "Electronic permittivity ε∞, with the ions held: 8.07 in the plane of a and b and 7.73 along c, with a mean of 7.96. Well below the gap and above the vibrations, the mean gives a refractive index of 2.821, and the birefringence is 0.060, with the lower index for a field along c.", "Born charges in e, as means over directions, with their range over an element's sites: Zn +2.17, In +2.45 to +2.74, P −2.47 to −2.36, S −2.58.", "Where the gap without exact exchange is narrow or closed, as it is here, HSE06's electronic permittivity can be far off.", "The remaining notes are on the crystal's structure and ground state.", "At its size, the gap in r²SCAN+rVV10 is typically 20 to 40% too narrow, by our tests, and can be under half the real one."]}, "run_times": {"this_property": ["HSE06 single point (10 atoms, 49 k-points): 50 s on 16 vCPUs (AMD EPYC).", "HSE06 DFPT permittivity and Born charges with their ground state (10 atoms, 49 k-points): 14 min on 32 vCPUs (AMD EPYC).", "r²SCAN DFPT permittivity and Born charges with their ground state (10 atoms, 49 k-points): 67 s on 16 vCPUs (AMD EPYC).", "r²SCAN DFPT permittivity and Born charges with their ground state (10 atoms, 121 k-points, 289-point k-mesh for the density and further k-points of its own for the field's response): 49 s on 16 vCPUs (AMD EPYC).", "HSE06 DFPT permittivity and Born charges with their ground state, unfinished (10 atoms, 169 k-points): 10 h on 32 vCPUs (AMD EPYC).", "Together these used 328 vCPU-hours."]}}